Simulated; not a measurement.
{"formula": "La3Mg3IrIn2", "space_group": "P-62m", "property": "Bader charges", "method": {"name": "r²SCAN, with Bader's analysis of the density", "program": "our DFT code", "known_error": "In our tests on over 100 crystals, our DFT code's and VASP's mean charges of an element differed by 0.01 e in the median, and by about 0.3 e at most, in perchlorates, where our DFT code's match a calculation with all the electrons."}, "notes": ["A Bader charge is not an oxidation state: in a salt it's usually smaller, and in an alloy it also counts how the atoms share the space.", "Our own script averages the atoms' charges, and gives any maximum of the density on a bond between two like atoms of a non-metal or metalloid to those atoms.", "Electrons between the atoms, as in an electride, count as an atom's unless the density has a maximum there.", "The values leave out spin–orbit coupling."], "caution": "The crystal's structure or ground state is in some doubt; see the notes after the results.", "structure": {"cell": {"a": 7.547, "c": 4.918}, "sites": [["La", "3f", 0.3764, 0, 0], ["Mg", "3g", 0.7744, 0, 0.5], ["Ir", "1a", 0, 0, 0], ["In", "2d", "1/3", "2/3", 0.5]], "relaxed_in": "r²SCAN", "starting_structure": "a calculated one from the Open Quantum Materials Database"}, "values": {"mean_charges_e": {"La": 1.25, "Mg": 1.3, "Ir": -3.41, "In": -2.12}, "mean_basin_volumes_Å3": {"La": 26.3, "Mg": 9.4, "Ir": 46.2, "In": 44.6}}, "ground_state": {"method": "r²SCAN", "program": "our DFT code", "energy_above_hull_meV_per_atom": 43, "magnetic_order": "ferromagnetic", "kind_of_order_is_decided_in_this_method": false}, "notes_on_the_results": {"notes": ["The remaining notes are on the crystal's structure and ground state.", "DFT often gives a metal weak moments that the real one lacks, so this one's may not be real."]}, "run_times": {"this_property": ["Our DFT code, r²SCAN single point with Bader charges (9 atoms, 490 k-points, spin-polarised): 2.6 min on 4 vCPUs (AMD EPYC)."]}}